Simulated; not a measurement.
{"formula": "V3Co4B7", "space_group": "Cmcm", "property": "electric field gradients and quadrupole couplings", "method": {"name": "r²SCAN", "program": "dft", "known_error": "In our tests on 74 crystals, none a known magnet or with a U, 83 quadrupole couplings lay typically 10% from the measured ones, but small ones can be far off, and in four salts with nearly degenerate d orbitals Fe's Mössbauer splittings were mostly 1.6 to 3 times too large."}, "notes": ["The gradients are for atoms at rest. Vzz is the tensor's principal value of largest size. A coupling is the size of eQVzz/h, for the isotope's tabulated quadrupole moment Q (Stone, IAEA, INDC(NDS)-0833, 2021). A site's number counts its element's sites in the structure's order.", "The gradients are those of the magnetic state, whose order, uneven filling of the orbitals or slight distortion can give a site a gradient or an asymmetry that the structure's symmetry forbids. Where it makes a site's atoms differ, the largest is given. An NQR line leaves out the hyperfine field of that order, which would split it.", "The remaining notes are on the crystal's structure and ground state.", "r²SCAN puts the magnetic metals Cr, Fe and Co too low in energy beside many of their compounds, so one that has been made can seem unstable, most of all where that element is among its competing phases.", "r²SCAN can give a metal moments that are too large, or that the real one lacks, and can choose the wrong order."], "caution": "Some of these results are doubtful; see the notes after them.", "values": {"sites": {"V1": {"Vzz_1e21_V_per_m2": 0.73, "asymmetry": 0.38, "isotope": "51V", "quadrupole_coupling_size_MHz": 0.914, "highest_NQR_line_MHz": 0.193}, "V2": {"Vzz_1e21_V_per_m2": 2.56, "asymmetry": 0.36, "isotope": "51V", "quadrupole_coupling_size_MHz": 3.22, "highest_NQR_line_MHz": 0.68}, "Co1": {"Vzz_1e21_V_per_m2": -1.17, "asymmetry": 0.86, "isotope": "59Co", "quadrupole_coupling_size_MHz": 11.9, "highest_NQR_line_MHz": 2.35}, "Co2": {"Vzz_1e21_V_per_m2": 1.53, "asymmetry": 0.48, "isotope": "59Co", "quadrupole_coupling_size_MHz": 15.6, "highest_NQR_line_MHz": 3.26}, "Co3": {"Vzz_1e21_V_per_m2": 7.02, "asymmetry": 0.35, "isotope": "59Co", "quadrupole_coupling_size_MHz": 71.2, "highest_NQR_line_MHz": 15.1}, "B1": {"Vzz_1e21_V_per_m2": 0.51, "asymmetry": 0.82, "Vzz_axis": "along a", "isotope": "11B", "quadrupole_coupling_size_MHz": 0.496, "highest_NQR_line_MHz": 0.274}, "B2": {"Vzz_1e21_V_per_m2": 0.48, "asymmetry": 0.3, "Vzz_axis": "at 49° to its shortest bond (to B)", "isotope": "11B", "quadrupole_coupling_size_MHz": 0.468, "highest_NQR_line_MHz": 0.238}, "B3": {"Vzz_1e21_V_per_m2": 0.46, "asymmetry": 0.71, "Vzz_axis": "along a", "isotope": "11B", "quadrupole_coupling_size_MHz": 0.455, "highest_NQR_line_MHz": 0.246}, "B4": {"Vzz_1e21_V_per_m2": -0.07, "asymmetry": 0.47, "Vzz_axis": "along b", "isotope": "11B", "quadrupole_coupling_size_MHz": 0.07, "highest_NQR_line_MHz": 0.036}}}, "structure": {"cell": {"a": 2.965, "b": 17.93, "c": 8.832}, "sites": [["V", "4c", 0, 0.1958, 0.25], ["V", "8f", 0, 0.0772, 0.5514], ["Co", "4c", 0, 0.0407, 0.25], ["Co", "4c", 0, 0.3449, 0.25], ["Co", "8f", 0, 0.304, 0.5083], ["B", "4c", 0, 0.4537, 0.25], ["B", "8f", 0, 0.2126, 0.6494], ["B", "8f", 0, 0.3906, 0.6477], ["B", "8f", 0, 0.4854, 0.5909]], "relaxed_in": "r²SCAN", "starting_structure": "a guess, made by putting other elements into another crystal's structure, and relaxing or resizing it with learned potentials"}, "ground_state": {"method": "r²SCAN", "program": "dft", "energy_above_hull_meV_per_atom": 80, "magnetic_order": "ferromagnetic", "kind_of_order_is_decided_in_this_method": false}, "notes_on_the_results": {"notes": ["By Löwdin's projections, B1's p orbital along the axis of Vzz holds 0.89 electrons, and the two across it 0.92 each on average; B2's p orbital along the axis of Vzz holds 0.92 electrons, and the two across it 0.96 each on average; B3's p orbital along the axis of Vzz holds 0.90 electrons, and the two across it 0.92 each on average. These counts move charge from anions to cations, so they compare only between sites with like neighbours, and to about 0.03 electron. In our tests an imbalance of under 0.2 electron followed the gradient poorly.", "At V1, V2, Co1, Co2 and Co3, a coarser mesh of k-points may change the gradient by up to a quarter, or by 0.04 × 10²¹ V/m² where it is small.", "Where the asymmetry is near 1, Vzz's sign and axis say little.", "The remaining notes are on the crystal's structure and ground state.", "The magnetic order is undecided, since the lowest states are too close to rank with confidence."]}, "run_times": {"this_property": ["r²SCAN single point with electric field gradients, 2 runs (28 atoms, spin-polarised): 1.8 min (270 k-points) and 3.2 min (540 k-points) on 16 vCPUs (Intel Xeon).", "r²SCAN single point (28 atoms, 540 k-points, spin-polarised): 5.5 min on 16 vCPUs (Intel Xeon).", "Together these used 2.8 vCPU-hours."]}}